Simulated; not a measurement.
{"formula": "Rb2VCl5F", "space_group": "I4mm", "property": "magnetic ground state among collinear orders", "method": {"name": "r²SCAN+U+rVV10 (U = 1 eV on V)", "program": "dft", "known_error": "On oxides and halides with a U in our tests, it told rightly whether a magnet has a net moment or is an antiferromagnet in 158 of 184, missed measured ordered moments by 0.3 μB on average, and gave an order to 10 of 11 that really have none. Its competing phases and elements may have used any of our builds. Put on one zero, their energies agreed within 0.13 meV per atom in nine of ten, but about one magnetic run in fifty ended in another state."}, "notes": ["The moments are spins alone, and a site's is that within a sphere whose radius is about 0.4 of its atom's shortest bond.", "A label such as Cl1 counts that element's sites, in the structure's order.", "In our tests on five chlorides and bromides, the gap in r²SCAN with a U was up to 1.5 eV too narrow. We have tested no fluoride, whose gap may be several eV too narrow.", "A U can give moments to a compound with one d electron that really has none, as it does the metal SrVO₃, and VO₂, whose ions really pair."], "caution": "Some of these results are doubtful; see the notes after them.", "values": {"magnetic_order": "antiferromagnetic", "kind_of_order_is_decided_in_this_method": true, "net_moment_μB_per_formula_unit": 0.0, "site_moments_μB": {"V": [0.76, -0.76], "Cl1": [0.04, -0.04], "F": [0.03, -0.03]}, "list_of_orders": [{"order": "the ground state's order (spins opposed in half of the V–V pairs at 6.79 Å and all at 7.06 Å)", "energy_meV_per_magnetic_atom": -0.9}, {"order": "spins opposed in half of the V–V pairs at 6.79 Å and half at 7.06 Å", "energy_meV_per_magnetic_atom": -0.5}, {"order": "spins opposed in all of the V–V pairs at 6.79 Å and none at 7.06 Å", "energy_meV_per_magnetic_atom": -0.1}, {"order": "parallel spins", "energy_meV_per_magnetic_atom": 0}]}, "structure": {"cell": {"a": 7.061, "c": 9.207}, "sites": [["Rb", "4b", 0, 0.5, 0], ["V", "2a", 0, 0, 0.2513], ["Cl", "2a", 0, 0, 0.0041], ["Cl", "8c", 0.2351, 0.2351, 0.2502], ["F", "2a", 0, 0, 0.4436]], "relaxed_in": "r²SCAN+U+rVV10 (U = 1 eV on V)", "starting_structure": "a calculated one from the Alexandria database"}, "ground_state": {"method": "r²SCAN+U+rVV10", "program": "dft", "energy_above_hull_meV_per_atom": 4}, "notes_on_the_results": {"notes": ["By their coarse meshes of k-points, the list's energies can be several meV off.", "The lowest orders that were compared lie within 1 meV per magnetic atom of each other, so in this method the crystal would order only below about 10 K, if at all, unless other pairs of spins couple more strongly.", "Spins are opposed in half of the V–V pairs at 6.79 Å and in all at 7.06 Å. The spins form alternating (110) layers, 5.0 Å apart. With its spins parallel, the net moment is 1.00 μB per formula unit, which counts the spin outside the spheres too.", "This is the lowest state found from five collinear starts. The list's distances and energies, per V, are from rougher runs with fewer k-points, on the structure relaxed from parallel spins. With the full k-points, and relaxed only where that promised a gain, this state lies 0.9 meV per V below parallel spins. Relaxing this order promised next to no gain, so its structure is the one to which the parallel start relaxed. The list leaves out the state without moments, which lies at +813.", "The electrons with a U may settle in several states, and this is the lowest that a search found in this cell."]}}